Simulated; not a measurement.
{"material": "amorphous SiO₂/largely crystalline HfO₂ with an oxide layer of 75% Yb and 25% Ba", "family": "dipole layers between amorphous silica and largely crystalline hafnia", "design": {"dopant": "Ba", "codopant": "Yb", "share": 75}, "added_cations_1e14_per_cm2": {"Ba": 1.81, "Yb": 5.44}, "method": "Learned potentials made this structure. NEP89 quenched the two films, and PET-MAD relaxed them, and then, with every mass set to 25 u, melted the middle of the stack at 5000 K, held it at 3200 K for 4.5 ps, cooled it to 1400 K in 9 ps and then to 100 K, and relaxed it. r²SCAN in VASP at 420 eV (PAW, Γ point, dipole correction) then relaxed it for up to 12 steps, towards 0.12 eV/Å. Atoms tagged 0 stayed where the potentials put them, and those tagged 2 moved as one body. A threshold shift is the vacuum step of a blank, which is the same stack with a layer of HfO₂, less this stack's. The learned potential is poor for open 4f shells, so it melted Lu in place of Yb, and only the DFT relaxation tells the two apart. There Yb is trivalent, with its 4f electrons held in the core, so their levels are left out of the gap. Our DFT code has no PAW file of Eu, Gd or Yb with 4f in the core, so VASP calculated these cells. The undoped ones are our DFT code's.", "check_against_measurements": "This method missed its check: for six elements, differences between mean shifts were 0.32 V off, where 0.25 was allowed and predicting no change gives 0.44. That supports a large change's direction, and not its size. The other quantities are unchecked. No measured shift was compared for Ba. No measured shift was compared for Yb.", "limits": "There is no silicon channel, gate metal or fixed charge, and the layer was put at the interface by hand. The potentials have no explicit long-range electrostatics. PET-MAD's energies favour large dipoles more than r²SCAN's do, so it probably exaggerates differences between layers. The slab's free faces can set its gap. The melt's height is fixed by an assumed volume for each oxide, which the added thickness mostly repeats.", "note": "This is one small glass. Its step scatters from glass to glass by 0.6 to 1.2 V, depending on the layer, so only the mean of many is a prediction. A state's shares are of its weight inside VASP's PAW spheres, and another division would give other shares.", "zero_of_the_shifts": "The blank only adds HfO₂ to HfO₂, which should shift nothing, yet its vacuum step lies 0.26 ± 0.05 V from that of the stack with no layer, for an unknown cause. So the zero of these shifts is unsure by about that much, and those from the blank were mostly more negative than the measured ones.", "threshold_shift_of_all_cells_V": {"mean": -0.688, "standard_error": 0.084, "cells": 128, "mean_from_the_stack_with_no_layer": -0.423}, "r2SCAN": {"vacuum_step_hafnia_less_silica_eV": -0.85, "slab_gap_eV": 4.602, "highest_filled_state_shares": {"Si": 0.0, "O": 0.95, "Hf": 0.05, "Ba": 0.0, "Yb": 0.0}, "lowest_empty_state_shares": {"Si": 0.0, "O": 0.15, "Hf": 0.83, "Ba": 0.0, "Yb": 0.02}, "threshold_shift_V": -1.016, "largest_force_left_eV_per_angstrom": 0.215, "dopants": {"Ba": {"effective_coordination_number": 6.25, "oxygen_bond_angstrom": 2.789, "share_of_its_oxygens_on_Si": 0.92, "share_of_its_oxygens_on_Hf": 0.08}, "Yb": {"effective_coordination_number": 4.94, "oxygen_bond_angstrom": 2.191, "share_of_its_oxygens_on_Si": 0.79, "share_of_its_oxygens_on_Hf": 0.33}}, "Si_O_Si_bridges": 38, "oxygens_on_one_Si": 20, "O_O_bonds": 0}, "structure_from_the_learned_potentials": {"cell_angstrom": [10.5, 10.5, 29.0], "elements": "Si O O O O Si O Si O O O O O O O O Si O O O O Si Si O Si Si Si Si O O O O O O O O O Si O O O Si Si O O O Si O Si Si Si Si O O Si O O O O O O O Si Si O O Si Si O Si O O O O O O O Hf O O O O O O Hf Hf Hf Hf Hf Hf Hf O O Hf Hf Hf Hf Hf Hf Hf Hf Hf Hf O O O O O Hf O O O Hf O O Hf O O O O O O O O O O O O O Hf O O Hf O O O O O Hf O O O O O O O Ba O Yb Yb Yb O O Yb O O Ba Yb O O O Yb O", "tags": "0000011001100101111111111000100010000001101111100111010010010100111111102211121211121211122221211111122122122111212211122212221222112222111221121111111111111111111", "positions_angstrom": [[9.438, 1.567, 7.308], [3.667, 6.087, 7.468], [10.252, 8.343, 5.688], [7.912, 2.169, 7.461], [0.241, 3.894, 8.589], [0.056, 9.019, 11.587], [2.437, 0.887, 13.352], [0.986, 3.529, 7.216], [6.335, 0.138, 7.223], [7.111, 6.311, 11.886], [4.865, 0.159, 11.179], [3.45, 8.221, 8.991], [4.907, 9.695, 5.331], [3.48, 5.255, 11.573], [9.073, 8.654, 8.187], [4.688, 3.828, 13.378], [9.881, 7.758, 13.967], [6.784, 1.885, 11.099], [10.423, 4.912, 11.086], [1.744, 3.335, 13.349], [1.614, 8.929, 11.823], [6.242, 7.244, 10.872], [9.208, 2.532, 14.624], [0.129, 6.672, 13.016], [9.764, 4.74, 9.608], [6.342, 1.71, 7.578], [2.511, 9.424, 8.401], [1.383, 8.343, 5.891], [9.64, 9.056, 12.963], [2.467, 2.821, 7.338], [5.47, 8.047, 7.271], [5.261, 2.635, 6.762], [8.073, 3.552, 12.481], [9.355, 0.16, 6.528], [1.267, 4.969, 6.542], [10.402, 2.577, 6.452], [9.43, 6.233, 8.928], [3.481, 10.419, 5.743], [10.253, 1.352, 8.702], [1.804, 10.401, 9.486], [5.403, 6.68, 9.553], [2.72, 5.62, 6.221], [6.393, 1.453, 15.584], [8.339, 3.919, 9.867], [5.563, 1.738, 8.994], [5.328, 8.139, 11.902], [4.512, 4.041, 11.764], [7.583, 8.795, 5.942], [6.082, 9.27, 6.407], [5.226, 1.574, 10.549], [2.03, 7.555, 15.076], [8.943, 7.685, 9.45], [2.229, 6.995, 5.457], [1.025, 1.815, 11.205], [9.071, 9.065, 6.599], [2.196, 9.582, 5.172], [9.201, 5.976, 19.978], [1.453, 8.596, 7.497], [3.56, 4.339, 5.555], [7.488, 8.076, 10.11], [3.37, 10.364, 7.383], [10.044, 7.855, 10.615], [4.518, 7.212, 8.28], [3.714, 2.834, 6.242], [9.992, 10.363, 10.83], [0.344, 8.685, 18.29], [1.2, 1.869, 12.865], [7.332, 3.451, 11.088], [5.442, 2.725, 15.991], [0.538, 0.808, 10.01], [5.932, 4.273, 10.975], [3.457, 1.497, 5.312], [0.406, 9.837, 21.801], [3.91, 2.063, 22.009], [0.409, 6.178, 17.942], [10.218, 1.67, 13.611], [2.227, 2.853, 16.195], [7.409, 0.591, 23.39], [5.683, 3.421, 20.112], [7.404, 9.836, 21.803], [7.494, 6.166, 18.098], [5.721, 5.925, 19.888], [2.115, 3.432, 20.089], [5.656, 6.998, 23.821], [7.412, 4.761, 19.66], [3.908, 0.589, 23.388], [9.31, 2.283, 18.248], [7.372, 9.958, 19.713], [2.154, 7.459, 18.508], [2.157, 8.428, 22.286], [9.157, 3.181, 22.305], [9.155, 4.555, 23.774], [2.158, 1.741, 23.825], [9.169, 7.403, 18.569], [5.657, 8.428, 22.285], [0.426, 10.144, 19.638], [2.232, 2.217, 18.308], [5.595, 2.284, 18.222], [5.728, 7.378, 18.356], [3.936, 4.875, 19.704], [3.95, 10.187, 19.702], [7.406, 5.847, 23.4], [3.906, 5.848, 23.399], [7.511, 8.676, 18.212], [9.156, 6.996, 23.82], [5.655, 9.802, 23.752], [5.69, 8.671, 20.144], [2.155, 4.555, 23.774], [5.658, 3.179, 22.306], [3.856, 0.912, 17.806], [5.509, 7.83, 16.346], [5.756, 0.742, 19.614], [0.406, 5.847, 23.398], [3.893, 6.292, 18.21], [3.905, 4.587, 21.82], [0.408, 0.591, 23.388], [2.246, 0.754, 19.858], [3.939, 3.489, 18.242], [9.143, 8.702, 20.195], [0.406, 4.589, 21.819], [5.656, 4.556, 23.774], [7.407, 4.589, 21.819], [2.162, 8.74, 20.129], [0.407, 2.066, 22.01], [9.16, 9.8, 23.753], [2.156, 6.997, 23.819], [0.511, 1.055, 18.14], [3.907, 7.311, 22.004], [0.406, 7.31, 22.002], [9.157, 8.426, 22.286], [6.816, 0.907, 17.051], [9.254, 3.419, 20.067], [2.159, 3.18, 22.305], [9.158, 1.74, 23.827], [7.406, 7.31, 22.002], [7.409, 2.065, 22.011], [2.115, 5.986, 19.96], [7.442, 3.277, 18.202], [0.442, 4.852, 19.71], [5.66, 1.74, 23.828], [2.158, 9.802, 23.754], [2.481, 8.006, 16.547], [8.955, 0.697, 19.481], [3.902, 9.836, 21.8], [1.992, 5.936, 14.799], [5.307, 0.459, 14.785], [5.574, 6.411, 14.227], [3.244, 8.358, 14.241], [3.64, 2.453, 14.635], [1.61, 5.248, 12.456], [8.847, 5.451, 12.778], [0.457, 3.606, 18.082], [7.698, 1.774, 14.578], [0.74, 4.326, 16.026], [4.08, 2.61, 11.069], [4.002, 8.82, 18.291], [7.294, 10.249, 12.47], [4.197, 9.392, 16.236], [9.606, 4.138, 14.462], [9.614, 2.436, 16.2], [0.509, 8.189, 15.032], [3.488, 9.523, 12.375], [8.478, 7.098, 14.347]]}, "structure_after_r2SCAN": {"cell_angstrom": [10.5, 10.5, 29.0], "elements": "Si O O O O Si O Si O O O O O O O O Si O O O O Si Si O Si Si Si Si O O O O O O O O O Si O O O Si Si O O O Si O Si Si Si Si O O Si O O O O O O O Si Si O O Si Si O Si O O O O O O O Hf O O O O O O Hf Hf Hf Hf Hf Hf Hf O O Hf Hf Hf Hf Hf Hf Hf Hf Hf Hf O O O O O Hf O O O Hf O O Hf O O O O O O O O O O O O O Hf O O Hf O O O O O Hf O O O O O O O Ba O Yb Yb Yb O O Yb O O Ba Yb O O O Yb O", "tags": "0000011001100101111111111000100010000001101111100111010010010100111111102211121211121211122221211111122122122111212211122212221222112222111221121111111111111111111", "positions_angstrom": [[9.438, 1.567, 7.308], [3.667, 6.087, 7.468], [10.252, 8.343, 5.688], [7.912, 2.169, 7.461], [0.241, 3.894, 8.589], [0.175, 9.017, 11.568], [2.823, 0.775, 13.105], [0.986, 3.529, 7.216], [6.335, 0.138, 7.223], [7.294, 6.267, 11.721], [5.119, 0.018, 11.036], [3.45, 8.221, 8.991], [4.907, 9.695, 5.331], [3.528, 5.128, 11.353], [9.073, 8.654, 8.187], [4.911, 3.89, 13.239], [10.191, 7.71, 13.943], [6.938, 1.858, 11.112], [10.493, 4.913, 11.04], [2.138, 3.23, 13.264], [1.737, 8.849, 11.63], [6.316, 7.16, 10.776], [9.682, 2.45, 14.362], [0.4, 6.683, 12.904], [9.788, 4.745, 9.59], [6.342, 1.71, 7.578], [2.511, 9.424, 8.401], [1.383, 8.343, 5.891], [9.911, 9.063, 13.029], [2.467, 2.821, 7.338], [5.47, 8.047, 7.271], [5.261, 2.635, 6.762], [8.059, 3.676, 12.496], [9.355, 0.16, 6.528], [1.267, 4.969, 6.542], [10.402, 2.577, 6.452], [9.43, 6.233, 8.928], [3.481, 10.419, 5.743], [10.253, 1.352, 8.702], [1.842, 10.419, 9.453], [5.419, 6.615, 9.497], [2.72, 5.62, 6.221], [6.91, 1.358, 15.287], [8.417, 3.88, 9.852], [5.633, 1.781, 9.006], [5.416, 7.993, 11.841], [4.617, 3.996, 11.637], [7.583, 8.795, 5.942], [6.082, 9.27, 6.407], [5.405, 1.499, 10.552], [2.4, 7.469, 14.859], [8.934, 7.682, 9.436], [2.229, 6.995, 5.457], [1.27, 1.873, 11.062], [9.071, 9.065, 6.599], [2.196, 9.582, 5.172], [9.874, 5.9, 19.59], [1.453, 8.596, 7.497], [3.56, 4.339, 5.555], [7.451, 8.092, 9.994], [3.37, 10.364, 7.383], [9.941, 7.907, 10.665], [4.518, 7.212, 8.28], [3.714, 2.834, 6.242], [10.122, 10.413, 10.879], [1.038, 8.59, 17.965], [1.604, 1.791, 12.693], [7.409, 3.458, 11.073], [5.99, 2.646, 15.688], [0.61, 0.847, 9.98], [5.998, 4.222, 10.803], [3.457, 1.497, 5.312], [1.1, 9.784, 21.404], [4.604, 2.01, 21.612], [1.096, 6.088, 17.613], [10.649, 1.526, 13.409], [2.836, 2.741, 15.924], [8.103, 0.538, 22.992], [6.365, 3.363, 19.742], [8.098, 9.784, 21.405], [8.166, 6.084, 17.726], [6.406, 5.853, 19.502], [2.782, 3.362, 19.727], [6.35, 6.945, 23.423], [8.089, 4.7, 19.276], [4.602, 0.536, 22.991], [9.983, 2.209, 17.954], [8.04, 9.879, 19.328], [2.839, 7.359, 18.206], [2.851, 8.375, 21.888], [9.852, 3.128, 21.908], [9.849, 4.502, 23.377], [2.852, 1.688, 23.428], [9.85, 7.323, 18.195], [6.351, 8.375, 21.888], [1.091, 10.06, 19.273], [2.88, 2.135, 17.987], [6.254, 2.202, 17.901], [6.411, 7.322, 17.996], [4.628, 4.798, 19.332], [4.602, 10.113, 19.338], [8.1, 5.794, 23.002], [4.6, 5.795, 23.002], [8.198, 8.59, 17.836], [9.85, 6.944, 23.423], [6.35, 9.749, 23.355], [6.383, 8.596, 19.753], [2.849, 4.502, 23.377], [6.352, 3.127, 21.909], [4.479, 0.794, 17.453], [6.102, 7.854, 16.026], [6.411, 0.657, 19.257], [1.1, 5.794, 23.001], [4.586, 6.195, 17.842], [4.599, 4.535, 21.423], [1.102, 0.538, 22.991], [2.904, 0.674, 19.506], [4.597, 3.373, 17.922], [9.815, 8.631, 19.807], [1.1, 4.536, 21.422], [6.351, 4.503, 23.376], [8.101, 4.537, 21.422], [2.845, 8.677, 19.78], [1.101, 2.013, 21.612], [9.854, 9.747, 23.356], [2.85, 6.944, 23.421], [1.165, 0.978, 17.797], [4.601, 7.258, 21.606], [1.1, 7.258, 21.604], [9.851, 8.374, 21.888], [7.36, 0.782, 16.726], [9.936, 3.357, 19.708], [2.853, 3.127, 21.908], [9.852, 1.687, 23.43], [8.101, 7.258, 21.605], [8.103, 2.013, 21.614], [2.812, 5.894, 19.613], [8.105, 3.168, 17.864], [1.124, 4.786, 19.342], [6.354, 1.687, 23.43], [2.852, 9.75, 23.356], [3.076, 7.852, 16.26], [9.617, 0.61, 19.125], [4.596, 9.783, 21.403], [2.358, 5.858, 14.53], [5.802, 0.398, 14.478], [5.789, 6.26, 14.086], [3.52, 8.297, 13.961], [4.141, 2.3, 14.366], [1.741, 5.133, 12.351], [9.046, 5.482, 12.694], [1.119, 3.51, 17.748], [8.207, 1.674, 14.31], [1.289, 4.146, 15.685], [4.239, 2.463, 11.16], [4.628, 8.71, 17.968], [7.491, 10.07, 12.318], [4.71, 9.332, 15.943], [10.102, 4.04, 14.098], [10.17, 2.414, 15.915], [0.867, 8.067, 14.998], [3.662, 9.372, 12.11], [8.804, 7.006, 14.312]]}, "run_times": ["melt and quench of 2 cells with the learned potential PET-MAD, 64 runs (163 atoms): 3,443 to 9,035 s each on 4 vCPUs (AMD EPYC, Intel Xeon).", "r²SCAN relaxation in VASP, 128 runs (163 atoms): 1,469 to 5,126 s each on 16 vCPUs (AMD EPYC, Intel Xeon).", "HSE06 single point in VASP, 4 runs (163 atoms): 1,320 to 2,649 s each on 16 vCPUs (AMD EPYC, Intel Xeon)."]}